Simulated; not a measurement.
{"formula": "Co2FeGe", "space_group": "Fm-3m", "property": "relaxed structure and ground state", "method": {"name": "r²SCAN", "program": "dft", "in_general": "The crystal is relaxed with density functional theory in a plane-wave PAW code, using r²SCAN, a meta-GGA functional, with spin. DFT starts from a learned potential's guess (PET-MAD or PET-OMat) where that lies near the starting structure, and from the starting structure too where the guess goes far. A few collinear magnetic orders are tried wherever a moment survives, and the relaxation keeps the starting symmetry unless such an order lowers it. All this is at 0 K, for perfectly ordered crystals, without zero-point energy, spin–orbit coupling, a Hubbard U or long-range dispersion forces.", "caveats": ["r²SCAN puts the magnetic metals Cr, Fe and Co too low in energy beside many of their compounds, so one that has been made can seem unstable, most of all where that element is among its competing phases. In our tests, the formation energies of CoSb, Co₂P, Zr₂Co, HfCo₂, FeGe, FeSi and Cr₃Si lay about 0.1 to 0.2 eV per atom above measured ones, but those of Pt's alloys with Cr or Fe (CrPt₃, FePt, FePt₃ and Fe₃Pt) lay about as far below."]}, "notes": ["r²SCAN puts the magnetic metals Cr, Fe and Co too low in energy beside many of their compounds, so one that has been made can seem unstable, most of all where that element is among its competing phases. In our tests, the formation energies of CoSb, Co₂P, Zr₂Co, HfCo₂, FeGe, FeSi and Cr₃Si lay about 0.1 to 0.2 eV per atom above measured ones, but those of Pt's alloys with Cr or Fe (CrPt₃, FePt, FePt₃ and Fe₃Pt) lay about as far below."], "values": {"volume_Å3_per_atom": 11.59, "density_g_per_cm3": 8.82, "formation_energy_eV_per_atom": -0.205, "cohesive_energy_eV_per_atom": 4.7, "band_gap_eV": 0.0, "magnetic_order": "ferromagnetic", "net_spin_moment_μB_per_formula_unit": 6.0, "largest_atomic_spin_moment_μB": 3.12}, "structure": {"cell": {"a": 5.703}, "sites": [["Co", "8c", 0.25, 0.25, 0.25], ["Fe", "4a", 0, 0, 0], ["Ge", "4b", 0.5, 0.5, 0.5]], "relaxed_in": "r²SCAN", "starting_structure": "a calculated one from the Materials Project", "before_relaxation": {"space_group": "Fm-3m", "cell": {"a": 5.703}, "sites": [["Co", "8c", 0.25, 0.25, 0.25], ["Fe", "4a", 0, 0, 0], ["Ge", "4b", 0.5, 0.5, 0.5]]}}, "notes_on_the_results": {"notes": ["Relaxed Co₂FeGe: space group Fm-3m, 4 atoms in the primitive cell, 11.59 Å³ per atom, 8.82 g/cm³", "Neighbours: Co has 4 Ge at 2.47 Å, 4 Fe at 2.47 Å and 6 Co at 2.85 Å. Fe has 8 Co at 2.47 Å and 6 Ge at 2.85 Å. Ge has 8 Co at 2.47 Å and 6 Fe at 2.85 Å.", "Formation energy: −0.205 eV per atom, from ferromagnetic fcc Co (space group Fm-3m, lower in r²SCAN than its usual form), ferromagnetic bcc Fe (space group Im-3m) and Ge (space group Fd-3m).", "Magnetism: ferromagnetic, with a net moment of 6.00 μB per formula unit (μ₀M = 1.508 T). The moments within atomic spheres, whose radii are about 0.4 of each atom's shortest bond and so grow with it, are Co 1.54, Fe 3.12 μB.", "This is the lowest state found from nine collinear starts. On the structure relaxed from parallel spins, rougher runs with fewer k-points give the states these energies in meV per Co or Fe atom, by the share of pairs that are opposed: parallel, 0; 1/4 of Co–Fe at 2.47 Å and 1/3 of Co–Co at 2.85 Å, +156; 1/4 of Co–Fe at 2.47 Å and half of Co–Co at 2.85 Å, +188. With each relaxed and with the full k-points, the best other state of short period lies 178 meV per Co or Fe atom higher. An order that turns over less often, as with two layers up and two down, or unevenly, as with one spin in four, lies closer to parallel spins, at +143 meV per Co or Fe atom with the full k-points, but isn't counted as the best other state. The list leaves out further states, from +224 up.", "Band gap (r²SCAN): none, so it is a metal. The density of states at the Fermi level, averaged over about 0.1 eV, is 0.15 per eV per atom. Its spin polarisation is 100%, in favour of the majority spin. It is a half-metal: the minority spin has a gap of 0.73 eV, with the Fermi level 0.51 eV above the gap's lower edge."]}, "run_times": {"this_calculation": ["r²SCAN single point, 9 runs: from 3 s (4 atoms, 9×9×9 k-mesh, light settings) to 60 s (16 atoms, 216 k-points, spin-polarised, light settings) on 4 vCPUs, summing to 1.9 min.", "r²SCAN single point (16 atoms, 490 k-points, spin-polarised): 15 s on 16 vCPUs (AMD EPYC).", "r²SCAN relaxation, 3 runs (spin-polarised): from 9 s (4 atoms, 9×9×9 k-mesh, 4 steps) to 47 s (4 atoms, 17×17×17 k-mesh, 5 steps) on 4 vCPUs (Intel Xeon), summing to 77 s.", "r²SCAN relaxation (8 atoms, 500 k-points, spin-polarised, 6 steps): 7 s on 16 vCPUs (AMD EPYC).", "r²SCAN relaxation (16 atoms, 210 k-points, spin-polarised, 7 steps): 5 s on one H100 GPU.", "r²SCAN single point, 3 runs (spin-polarised, light settings): from 16 s (4 atoms, 9×9×9 k-mesh) to 4.7 min (8 atoms, 432 k-points) on 4 vCPUs, summing to 6.0 min.", "r²SCAN single point with band energies, 2 runs (4 atoms, 17×17×17 k-mesh, spin-polarised): 10 s (bands at 145 k-points) and 14 s (bands at 5 k-points) on 4 vCPUs.", "Together these used 44 vCPU-minutes and 5 s of an H100."]}}